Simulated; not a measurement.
{"formula": "Ti2MoPt", "space_group": "P4/mmm", "property": "relaxed structure and formation energy", "method": {"name": "r²SCAN", "program": "dft", "known_error": "On alloys and other crystals with few anions or none in our tests, it missed measured formation enthalpies by 0.05 eV per atom and volumes by 1.5% on average. Its competing phases and elements may have used any of our builds. Put on one zero, their energies agreed within 0.13 meV per atom in nine of ten, but about one magnetic run in fifty ended in another state."}, "notes": ["A learned potential took the relaxation's first steps, and DFT finished it. No distortion of lower symmetry was looked for, except any that an order of spins or orbitals brings, so the crystal may be unstable against one.", "The values with spin–orbit coupling rest on a further run, with no atom moved. All the others leave it out.", "The hull is built from a list of measured and predicted phases of these elements, in the same method. Most of those were relaxed by a learned potential and then loosely by DFT, which in a few left the potential's cell as it was.", "In our tests the cohesive energies of 22 transition metals missed by 0.4 eV per atom on average, and a compound carries its elements' errors in proportion.", "The states at the Fermi level are averaged over about 0.1 eV.", "The formation energy is relative to ω-Ti (lower in r²SCAN than its usual form), bcc Mo and fcc Pt."], "values": {"formation_energy_eV_per_atom": -0.669, "energy_above_hull_meV_per_atom": 30, "cohesive_energy_eV_per_atom": 5.84, "band_gap_eV": 0.0, "states_at_fermi_level_per_eV_per_atom": 0.52, "unenhanced_sommerfeld_coefficient_mJ_per_K2_per_mol_of_atoms": 1.23, "density_g_per_cm3": 10.4, "volume_Å3_per_atom": 15.44, "magnetic_order": "none", "formation_energy_with_spin_orbit_eV_per_atom": -0.671, "band_gap_with_spin_orbit_eV": 0.0, "states_at_fermi_level_with_spin_orbit_per_eV_per_atom": 0.51, "dimensions_of_bonding": 3, "is_polar": false, "nearest_neighbours_Å": {"Ti–Mo": 2.72, "Ti–Pt": 2.72}, "neighbours": {"Ti": "4 Mo at 2.72 Å, 4 Pt at 2.72 Å and 6 Ti (4 at 3.10 and 2 at 3.21 Å)", "Mo": "8 Ti at 2.72 Å, 4 Pt at 3.10 Å and 2 Mo at 3.21 Å", "Pt": "8 Ti at 2.72 Å and 4 Mo at 3.10 Å"}, "shortest_distances_of_other_pairs_Å": {"Pt–Pt": 3.21}, "lowest_mixture_of_other_formulas": [{"formula": "Ti5Pt3", "space_group": "P-4m2", "share_of_atoms": 0.625, "formation_energy_eV_per_atom": -0.866, "structure_is_by_analogy": true}, {"formula": "TiMo4", "space_group": "R-3m", "share_of_atoms": 0.312, "formation_energy_eV_per_atom": -0.137, "structure_is_from": "OQMD"}, {"formula": "Ti3Pt", "space_group": "Pm-3n", "share_of_atoms": 0.062, "formation_energy_eV_per_atom": -0.694, "structure_is_from": "the Materials Project"}], "energy_above_that_mixture_meV_per_atom": -42}, "structure": {"cell": {"a": 4.385, "c": 3.212}, "sites": [["Ti", "2e", 0, 0.5, 0.5], ["Mo", "1a", 0, 0, 0], ["Pt", "1c", 0.5, 0.5, 0]], "relaxed_in": "r²SCAN", "before_relaxation": {"source": "a calculated one from the Open Quantum Materials Database", "space_group": "P4/mmm", "cell": {"a": 4.386, "c": 3.224}, "sites": [["Ti", "2e", 0, 0.5, 0.5], ["Mo", "1a", 0, 0, 0], ["Pt", "1c", 0.5, 0.5, 0]]}}, "notes_on_the_results": {"notes": ["The crystal lies 30 meV per atom above another structure of this formula, one from the Materials Project in space group Fm-3m. That structure has a formation energy of −0.699 eV per atom and 15.3 Å³ per atom, and is listed with 4 atoms in its primitive cell. On its own mesh of k-points, that structure's gap is zero in r²SCAN.", "No lower state came from starting with parallel or opposed spins."]}, "run_times": {"relaxation_and_ground_state": ["The learned potential PET-MAD, first guess at the structure, which DFT may not use (4 atoms): 18 s on 4 vCPUs (AMD EPYC).", "r²SCAN single point, 10 runs: from 5 s (4 atoms, 504 k-points, light settings) to 17 s (8 atoms, 252 k-points, spin-polarised, light settings) on 4 vCPUs (AMD EPYC), summing to 99 s.", "r²SCAN relaxation (4 atoms, 588 k-points, 5 steps): 10 s on 4 vCPUs (AMD EPYC).", "r²SCAN relaxation (4 atoms, 3,328 k-points, 5 steps): 15 s on 16 vCPUs (AMD EPYC).", "r²SCAN single point with band energies (4 atoms, 686 k-points, bands at 317 k-points): 12 s on 4 vCPUs (AMD EPYC).", "r²SCAN single point with density of states (4 atoms, 2,662 k-points): 15 s on 4 vCPUs (AMD EPYC).", "r²SCAN+SOC single point with density of states (4 atoms, 2,662 k-points): 17 s on 16 vCPUs (AMD EPYC).", "Together these used 19 vCPU-minutes."]}}